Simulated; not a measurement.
{"property": "XPS core-level shifts at a defect", "host": "β-Si₃N₄", "formula": "Si3N4", "space_group": "P6_3/m", "defect": "Al on a site of Si next to an interstitial H", "symbol": "Al_Si–H_i(0)", "charge": 0, "series": ["Core-level shifts of Al in β-Si₃N₄", "Core-level shifts of the host's atoms around a guest on a site of Si next to an interstitial H in β-Si₃N₄"], "method": "Every value is calculated by DFT, and not measured, in the plane-wave PAW program VASP 6.6.1. The cell has 168 sites, on a lattice from r²SCAN in our DFT code, with one mean-value k-point, a cutoff of 410 eV and the PAW files Al_GW, H, N and Si_GW. The start is the lowest state of this charge in an earlier search of many sites, shapes and spins, in r²SCAN and HSE06. Its relaxation is in the meta-GGA r²SCAN, as a closed shell. That state's bonds, charges and core levels are used to choose at most three atoms, within 5.5 Å of the defect. On that structure, r²SCAN, the screened hybrid HSE06 and the GGA PBEsol give each one's binding energy as the difference of two total energies (ΔSCF), without and with a whole core hole. Its electron leaves the cell, the valence electrons relax, and the atoms and the other core electrons are held. The hole has no spin, and there is no spin–orbit coupling. Such an energy holds a constant of the PAW file, so only its shift is given, from a reference in the same supercell. Our own code aligns each cell with the perfect one by its far atoms' core levels, and takes out the potential of a charged defect's images, as Kumagai and Oba's point charges (Phys. Rev. B 89, 195205) in the crystal's calculated static permittivity. Bader charges are from critic2, with the smooth valence density summed in the whole density's basins, so they can differ from all-electron ones. The warm-ups start from neutral atoms' density, which in a charged cell draws a harmless warning from VASP's mixer (BRMIX).", "definitions": "A positive shift is to a higher binding energy. It's that between two peaks of one sample, with one Fermi level, in the limit of few defects. A defect that moves the Fermi level also moves all the peaks together, which isn't counted. A charged defect's own potential is counted, with no screening by free carriers or by a nearby defect of the other sign. The initial-state part is from the Kohn–Sham core level in the ground state, and the screening part is the rest, which is negative where the electrons screen the hole better than at the reference. The final state is the one that an SCF with a closed shell reached, and there are no satellites, widths or intensities. Few atoms lie beside a dilute defect, so a shift doesn't show that its peak could be seen. A small v is a vacancy.", "lab_check": "This method missed its lab check, whose mark was a mean miss of 25%. On 36 shifts of a host's atom with one or two known bonds changed, r²SCAN's mean miss was 0.63 eV, or 56% of the measured shifts' mean size (59% in HSE06 and 52% in PBEsol). Of the 34 that were measured at 0.3 eV or more, it gave 33 the right sign and 1 almost no shift, but it gave the smaller shift of Si–H in silicon the wrong sign. All are lines of O, C, Si, Ge or As, so no metal's line was checked, and none was measured at a lone defect in a bulk crystal. They are of the same bond at a surface, at an interface or in a film, where its strain, screening and charge differ. Our shift was too large in 13 of the 14 where our defect was charged (mostly O–H), and too small in 15 of the 22 where it was neutral. On 6 shifts between two forms of a guest, mostly in heavily doped or implanted samples, r²SCAN's mean miss was 2.55 eV (89%), with every sign right. Most of that miss is from two shifts in SiO₂ between forms of opposite charge, which it made about 2.5 times too large.", "known_error": "In our tests in r²SCAN, a cell about twice as large moved 35 shifts at 16 charged defects by a mean 0.02 eV (1.5% of their mean size) and at most 0.08, and 12 shifts at 6 neutral ones by a mean 0.04 eV (6%) and at most 0.15, at a deep defect in silicon. A cutoff of 600 eV with harder PAW files for the light elements moved 20 shifts by a mean 0.01 eV (0.7%). Like atoms' core levels in the perfect cells differ by up to 0.04 eV, and mostly by under 0.01, so a shift of under 0.1 eV means little. Searching 61 defects again, with three times the random moves, found a lower state at 7 of their 183 stable charges (4%).", "notes": ["H has no core level.", "In our tests on a few gas molecules, the frozen core of this PAW file for Al put two Al 2p shifts a mean 0.15 eV (12%) off all-electron ΔSCF's in PySCF."], "lines": [{"line": "Al 2p", "atom": "Al1", "which": "the defect's own Al", "neighbours_in_r²SCAN": "4 N at 1.80 to 1.92 Å", "Bader_charge_in_r²SCAN_e": 2.42, "against": "the line of Al_Si(-1) in the same crystal", "shift_eV": {"r²SCAN": 0.93, "HSE06": 0.94, "PBEsol": 0.9}, "agreement_between_methods": "The three methods agree on the sign. They span 0.04 eV, or 4% of their mean size.", "parts_in_r²SCAN_eV": {"initial_state": 0.93, "screening": 0.0}, "alignment_and_images_included_in_r²SCAN_eV": 0.45, "reference_sites_in_r²SCAN": [{"neighbours": "4 N at 1.83 Å", "Bader_charge_e": 2.42}]}, {"line": "N 1s", "atom": "N3", "which": "an N that is bonded to H, and is on or near a site of its own, 1.1 Å from the nearest part of the defect", "neighbours_in_r²SCAN": "1 H at 1.06 Å, 2 Si at 1.78 Å and 1 Al at 1.92 Å", "Bader_charge_in_r²SCAN_e": -2.12, "against": "the line of N on the same kind of site in the perfect crystal", "shift_eV": {"r²SCAN": 1.17, "HSE06": 1.17, "PBEsol": 1.07}, "shift_from_the_mean_line_of_all_its_sites_eV": {"r²SCAN": 0.87, "HSE06": 0.87, "PBEsol": 0.78}, "agreement_between_methods": "The three methods agree on the sign. They span 0.10 eV, or 9% of their mean size.", "parts_in_r²SCAN_eV": {"initial_state": 1.03, "screening": 0.14}, "alignment_and_images_included_in_r²SCAN_eV": 0.01, "reference_sites_in_r²SCAN": [{"share": 0.75, "neighbours": "3 Si at 1.73 to 1.74 Å", "Bader_charge_e": -2.31, "shift_from_the_mean_eV": 0.1}, {"is_this_atom's": true, "share": 0.25, "neighbours": "3 Si at 1.73 Å", "Bader_charge_e": -2.31, "shift_from_the_mean_eV": -0.3}]}, {"line": "N 1s", "atom": "N5", "which": "of the N at and around the defect, the one with the largest negative initial-state shift, which is on or near a site of its own, 1.8 Å from the nearest part of the defect", "neighbours_in_r²SCAN": "2 Si at 1.69 Å and 1 Al at 1.80 Å", "Bader_charge_in_r²SCAN_e": -2.32, "against": "the line of N on the same kind of site in the perfect crystal", "shift_eV": {"r²SCAN": -0.8, "HSE06": -0.82, "PBEsol": -0.77}, "shift_from_the_mean_line_of_all_its_sites_eV": {"r²SCAN": -0.7, "HSE06": -0.72, "PBEsol": -0.67}, "agreement_between_methods": "The three methods agree on the sign. They span 0.05 eV, or 6% of their mean size.", "parts_in_r²SCAN_eV": {"initial_state": -0.85, "screening": 0.05}, "alignment_and_images_included_in_r²SCAN_eV": 0.01, "reference_sites_in_r²SCAN": [{"is_this_atom's": true, "share": 0.75, "neighbours": "3 Si at 1.73 to 1.74 Å", "Bader_charge_e": -2.31, "shift_from_the_mean_eV": 0.1}, {"share": 0.25, "neighbours": "3 Si at 1.73 Å", "Bader_charge_e": -2.31, "shift_from_the_mean_eV": -0.3}]}], "structure_in_r²SCAN": {"shape": "One Al lies on a 4-fold site of Si, with 4 N at 1.80 to 1.92 Å and 1 H at 2.21 Å. One H lies between the sites, with 1 N at 1.06 Å. Those two atoms are 2.21 Å apart.", "largest_force_eV_per_Å": 0.02, "triplet_above_the_closed_shell_at_this_structure_and_k_point_eV": 5.35, "nearest_and_most_shifted_atoms": {"columns": "atom, x, y and z (Å from the defect's middle), Bader charge (e), and initial-state shift (eV; Al 2p, N 1s and Si 2p) from its own site in the perfect crystal, or for one of the defect's own atoms from its reference", "rows": ["Al1 -0.731 0.564 0.605 +2.42 +0.93", "H2 0.732 -0.564 -0.604 +0.48 –", "N3 0.789 -0.605 0.455 -2.12 +1.03", "N4 0.718 -0.549 -2.287 -2.28 +0.51", "N5 -0.672 1.506 2.138 -2.32 -0.85", "N6 -2.129 -0.581 0.583 -2.32 -0.81", "N7 -0.673 1.491 -0.963 -2.32 -0.78", "Si8 2.395 0.153 0.589 +3.08 +0.34", "Si9 0.522 -2.362 0.591 +3.08 +0.33", "Si10 0.509 -2.290 -2.338 +3.08 +0.22", "N11 -0.291 -2.786 -0.875 -2.31 +0.20", "Si12 2.332 0.141 -2.342 +3.08 +0.22", "N13 3.172 -0.310 -0.885 -2.31 +0.20", "Si14 -0.694 0.521 -2.347 +3.08 -0.14", "Si15 -0.678 0.510 3.502 +3.09 -0.27", "Si16 -0.869 3.187 2.059 +3.09 -0.28", "Si17 -2.889 -1.040 2.031 +3.09 -0.29"]}, "references": {"Al_Si(-1)": "One Al lies on a 4-fold site of Si, with 4 N at 1.83 Å."}, "primitive_cell_Å": ["0.0000 0.0000 -2.9061", "3.8027 -6.5865 0.0000", "-7.6055 0.0000 0.0000"], "supercell_matrix": [[0, 2, 1], [0, 1, -1], [-4, -1, 0]], "nearest_image_Å": 13.2}, "run_times": ["r²SCAN relaxation in VASP, with core levels and a triplet's single point, 2 runs (168 to 169 atoms): 352 to 582 s each on 16 vCPUs (AMD EPYC).", "r²SCAN relaxation of the perfect cell in VASP, with core levels and Bader charges (168 atoms): 447 s on 16 vCPUs (AMD EPYC).", "r²SCAN single point in VASP, and its Bader charges in critic2, 3 runs (168 to 169 atoms): 263 to 274 s each on 16 vCPUs (AMD EPYC).", "r²SCAN single points without a core hole and with each, in VASP, from a semilocal warm-up, 3 runs (168 to 169 atoms): 450 to 1,270 s each on 16 vCPUs (AMD EPYC, Intel Xeon).", "HSE06 single point without a core hole, in VASP, from a semilocal warm-up, 3 runs (168 to 169 atoms): 670 to 684 s each on 16 vCPUs (AMD EPYC, Intel Xeon).", "HSE06 single point with a core hole, in VASP, from a semilocal warm-up, 6 runs (168 to 169 atoms): 758 to 1,005 s each on 16 vCPUs (AMD EPYC, Intel Xeon).", "PBEsol single points without a core hole and with each, in VASP, from a semilocal warm-up, 3 runs (168 to 169 atoms): 195 to 434 s each on 16 vCPUs (AMD EPYC, Intel Xeon).", "PBEsol single point without a core hole, in VASP, from a semilocal warm-up (168 atoms): 168 s on 16 vCPUs (AMD EPYC)."]}